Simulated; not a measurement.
{"formula": "K2SO4", "space_group": "Pnma", "property": "relaxed structure and ground state", "method": {"name": "optB86b-vdW", "program": "VASP 6.6.1", "in_general": "The crystal is relaxed with density functional theory in VASP, a plane-wave PAW code, using optB86b-vdW, a nonlocal van der Waals functional, with spin. DFT starts from a learned potential's guess (PET-MAD or PET-OMat) where that lies near the starting structure, and from the starting structure too where the guess goes far. A few collinear magnetic orders are tried wherever a moment survives, and the relaxation keeps the starting symmetry unless such an order lowers it. All this is at 0 K, for perfectly ordered crystals, without zero-point energy, spin–orbit coupling or a Hubbard U. VASP gives the energies, forces and stresses, and our own optimiser moves the atoms and the cell, with the stress corrected for the finite cutoff."}, "structure": {"cell": {"a": 7.451, "b": 5.727, "c": 10.025}, "sites": [["K", "4c", 0.0127, 0.25, 0.2003], ["K", "4c", 0.3306, 0.25, 0.9098], ["S", "4c", 0.2666, 0.25, 0.5797], ["O", "4c", 0.201, 0.25, 0.4381], ["O", "4c", 0.4666, 0.25, 0.5842], ["O", "8d", 0.1957, 0.0365, 0.6483]], "relaxed_in": "optB86b-vdW", "starting_structure": "a measured one from the Crystallography Open Database", "before_relaxation": {"space_group": "Pnma", "cell": {"a": 7.478, "b": 5.77, "c": 10.071}, "sites": [["K", "4c", 0.0109, 0.25, 0.2045], ["K", "4c", 0.326, 0.25, 0.9106], ["S", "4c", 0.267, 0.25, 0.5801], ["O", "4c", 0.2024, 0.25, 0.4415], ["O", "4c", 0.4632, 0.25, 0.5838], ["O", "8d", 0.1983, 0.0412, 0.6478]]}}, "values": {"volume_Å3_per_atom": 15.28, "density_g_per_cm3": 2.71, "formation_energy_eV_per_atom": -2.009, "band_gap_eV": 5.58, "least_direct_gap_eV": 5.58, "magnetic_order": "none"}, "measured": ["Measured at 296 K: a = 7.478 Å, b = 5.770 Å and c = 10.071 Å (Ojima et al., Acta Crystallographica B, 1995; COD 2101318). The relaxed volume is 1.6% smaller. In the measured cell, the relaxed fractional coordinates put every atom within 0.05 Å of its measured place."], "notes_on_the_results": {"notes": ["Relaxed K₂SO₄: space group Pnma, 28 atoms in the primitive cell, 15.28 Å³ per atom, 2.71 g/cm³", "Neighbours: K1 has 9 O at 2.71 to 3.09 Å. K2 has 10 O at 2.71 to 3.15 Å [1 more O at 3.42 Å]. S has 4 O (1 at 1.49 and 3 at 1.50 Å). O1 has 1 S at 1.50 Å and 5 K at 2.71 to 3.15 Å. O2 has 1 S at 1.49 Å and 4 K (1 at 2.71, 1 at 2.87 and 2 at 3.09 Å). O3 has 1 S at 1.50 Å and 5 K at 2.72 to 3.06 Å. The shortest K–S distance is 3.25 Å and K–K 3.74 Å.", "Formation energy: −2.009 eV per atom, from bcc K (space group Im-3m), orthorhombic S₈ (space group Fddd) and O₂ molecules.", "Magnetism: no moments survive from a start with parallel spins.", "Band gap (optB86b-vdW): 5.58 eV, direct, at Γ."]}, "run_times": {"this_calculation": ["VASP, optB86b-vdW single point, 2 runs (28 atoms): 86 s (12 k-points, spin-polarised, light settings) and 99 s (48 k-points) on 32 vCPUs (Intel Xeon).", "The learned potential PET-OMat, finite-difference Hessian to precondition DFT's relaxation (28 atoms): 10 s on 4 vCPUs (Intel Xeon).", "VASP, optB86b-vdW relaxation (28 atoms, 12 k-points, 3 steps): 2.8 min on 32 vCPUs (Intel Xeon).", "VASP, optB86b-vdW single point with band energies (28 atoms, 24 k-points, bands at 71 k-points): 5.0 min on 32 vCPUs (Intel Xeon).", "Together these used 5.8 vCPU-hours."]}}